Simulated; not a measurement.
{"formula": "Ti3SiC", "space_group": "Cmcm", "property": "phonon-limited electrical resistivity", "method": {"name": "Harmonic phonons and their coupling to the electrons by linear response in r²SCAN, without spin–orbit coupling, and then the Boltzmann equation, whose result our own script scales to the converged plasma energy", "program": "dft", "known_error": "In our tests it gave 0.35 to 1.6 times the measured resistivities of 37 compounds, and typically 0.85 times."}, "notes": ["The mesh of phonons stands for a supercell 13 Å wide. The electrons' smearing of 0.4 eV, with which the phonons were calculated, can hide a weak charge-density wave. For the sums over the Fermi surface, the phonons and their coupling were interpolated onto a much denser mesh.", "The resistivity that is given without an axis is the inverse of the conductivity's mean over directions, the mean free path is a mean too, and the plasma energy a root mean square.", "Spin fluctuations are left out, and if they are strong here they would add to the resistivity.", "In our tests on 20 superconductors, λ in r²SCAN was typically 1.5 times the value inferred from experiment."], "caution": "Some of these results are doubtful; see the notes after them.", "values": {"resistivity_300K_microohm_cm": 28, "resistivity_by_axis_300K_microohm_cm": {"a": 15, "b": 60, "c": 42}, "resistivity_rise_300K_percent_per_K": 0.43, "resistivity_77K_microohm_cm": 2.2, "resistivity_of_8nm_wire_along_best_of_three_axes_300K_microohm_cm": 20, "current_weighted_mean_free_path_300K_nm": 4.6, "drude_lifetime_300K_fs": 12, "electronic_thermal_conductivity_by_wiedemann_franz_300K_W_per_m_K": 26, "plasma_energy_eV": 3.9, "plasma_energy_by_axis_eV": {"a": 5.3, "b": 2.6, "c": 3.1}, "root_mean_square_fermi_speed_1e6_m_per_s": 0.35, "states_of_both_spins_at_fermi_level_per_eV_per_atom": 0.64, "electron_phonon_coupling_lambda": 0.39, "transport_electron_phonon_coupling": 0.43, "phonon_energy_below_which_half_of_the_transport_coupling_lies_meV": 30, "phonon_energy_below_which_half_of_the_resistivity_at_77K_lies_meV": 24}, "structure": {"cell": {"a": 3.15, "b": 10.431, "c": 8.227}, "sites": [["Ti", "4c", 0, 0.0488, 0.25], ["Ti", "8f", 0, 0.3695, 0.0457], ["Si", "4c", 0, 0.7493, 0.25], ["C", "4a", 0, 0, 0]], "relaxed_in": "r²SCAN", "starting_structure": "a calculated one from the Alexandria database"}, "ground_state": {"method": "r²SCAN", "program": "dft", "energy_above_hull_meV_per_atom": 8, "magnetic_order": "none"}, "notes_on_the_results": {"notes": ["The density of states is averaged over much less than 0.1 eV, and a mean over that range differs from it.", "In μΩ cm, the resistivity is 1207 times the transport coupling, λ_tr, over the square of the plasma energy in eV, times 0.86 for how fully 300 K excites the phonons, and times 0.94 for the rest: the current favours the states that scatter least, and the bands change within kT of the Fermi level. The rise with temperature and the value at 77 K are by Ziman's formula, which at 77 K lay 10 to 80% above the full Boltzmann equation in our tests.", "The wire is a square one along a, the best of three directions at right angles, whose walls scatter every electron diffusely. Wires in other directions may differ: in our two tests on cubic metals, they gave up to 7% more in NiAl, and about twice as much in ReO₃.", "The mean free path isn't scaled to the converged plasma energy, and its convergence with the mesh for the Fermi surface wasn't checked. With an eighth of the points on the mesh for the Fermi surface, the resistivity comes out within 1%, and the wire's differs by under 1%. The full mesh's density of states is within 3% of the converged one. The phonons' own mesh wasn't refined. At q = (0, 0, 0.5), q = (0, 1, 0.5) and q = (0.5, 0.5, 0) in the reciprocal axes of the cell that is given, where a distortion would double the primitive cell, the phonons are merely interpolated, so an instability there could be missed.", "The remaining notes are on the crystal's structure and ground state.", "The crystal lies 8 meV per atom above another structure of this formula, one built by analogy with a form of Ce₃SiC, in space group Pnma."]}, "run_times": {"this_property": ["r²SCAN single point, 2 runs (10 atoms): 16 s (80 k-points) and 34 s (648 k-points) on 4 vCPUs (Intel Xeon).", "r²SCAN relaxation (10 atoms, 288 k-points, 2 steps): 6 s on 16 vCPUs (AMD EPYC).", "r²SCAN DFPT electron–phonon coupling with its ground state, Boltzmann resistivity and Eliashberg equations (10 atoms, 324 k-points, 12-point q-mesh, 6,144-point fine k- and q-mesh): 1.8 h on 60 vCPUs (AMD EPYC).", "Together these used 107 vCPU-hours."]}}